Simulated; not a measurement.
{"formula": "Fr2LiMn3F12", "space_group": "R-3", "property": "magnetocrystalline anisotropy and orbital moments", "method": {"name": "r²SCAN with spin–orbit coupling, in the projected form, by second variation, without the spins' canting", "program": "dft", "known_error": "Our tests hardly cover such a crystal, and so don't give its error. r²SCAN has no unique form for spins that can tilt. On 60 random magnets with small cells, in the DFT code but with older PAW data and coarser k-meshes, the spin–orbit part in its multicollinear form, which we trust less, differed from the projected form's by a median of 21%, and had the other sign for 6."}, "notes": ["These values belong to the calculated collinear order, which may well not be the real one, and another order would have others.", "With so heavy an element, second variation can be a third off a self-consistent result.", "None of the insulators with first-row d³ or high-spin d⁵ ions that we set against measurement had a measured anisotropy over 0.3 meV per magnetic atom. Where the calculated one was larger, PBE and r²SCAN have differed by as much as a factor of two or three.", "The anisotropy is for 0 K, and includes the dipolar energy. We haven't tested the orbital moments against measurements.", "An element's sites are numbered as they come in the structure.", "The remaining notes are on the crystal's structure and ground state.", "Nearly all the compounds of Fr from which the hull is built are copies of like elements' compounds, so a missing competing phase is likelier than usual.", "In our tests on five chlorides and bromides, the gap in r²SCAN with a U was up to 1.5 eV too narrow. We have tested no fluoride, whose gap may be several eV too narrow.", "r²SCAN+U can choose the wrong magnetic order, or give one to a crystal that really has none."], "caution": "Some of these results are doubtful; see the notes after them.", "structure": {"cell": {"a": 7.505, "c": 17.342}, "sites": [["Fr", "6c", 0, 0, 0.37], ["Li", "3a", 0, 0, 0], ["Mn", "9d", 0.5, 0, 0.5], ["F", "18f", 0.0751, 0.5248, 0.6013], ["F", "18f", 0.0774, 0.557, 0.8586]], "relaxed_in": "r²SCAN+U (U = 1.7 eV on Mn)", "starting_structure": "a guess, made by putting other elements into another crystal's structure, with its cell estimated from like compounds, by learned potentials and a fit to DFT's volumes"}, "values": {"anisotropy_constant_MJ_per_m3": -0.79, "anisotropy_energy_meV_per_magnetic_atom": -0.47, "easy_plane_at_right_angles_to": "c", "direction_is_clear_of_the_known_error": null, "field_that_turns_it_out_of_the_plane_T": 4.0, "spin_magnetisation_T": 0.5, "orbital_moments_μB": {"spins along c": {"Mn": -0.003}, "spins along a": {"Mn": -0.015}}}, "ground_state": {"method": "r²SCAN+U", "program": "dft", "energy_above_hull_meV_per_atom": 0, "magnetic_order": "ferromagnetic", "kind_of_order_is_decided_in_this_method": false}, "notes_on_the_results": {"notes": ["These values may be far off, even in sign, since it is an insulator whose Mn has 4 of one spin's d orbitals, and none of the other's, over 80% full.", "Spin–orbit coupling is added to the collinear state by second variation. In r²SCAN the spin moments within atomic spheres are Mn 3.24, F2 0.06 μB. This calculation leaves out the U, so its moments and gap differ from the ground state's. Without spin–orbit coupling, and on a rough k-mesh, the gap is about 1.4 eV.", "The spins come out lying in the plane at right angles to c. Along c they cost 0.47 meV per magnetic atom more, so K = −0.79 MJ/m³.", "In meV per magnetic atom, the energy along a less that along c is made of −0.43 from spin–orbit coupling in second variation and −0.04 from the dipolar fields between the atoms (without a sample's shape). Half the change in each element's spin–orbit energy is Fr +0.00, Li +0.00, Mn −0.45, F +0.02. That splits what two elements cause together equally between them, and would add up to the first part if second order were exact.", "Orbital moments are means over a site's atoms, projected on orthogonalised (Löwdin) atomic orbitals, in second variation, and positive where parallel to the atom's spin.", "As a magnet it has no easy axis, and so no magnetic hardness.", "The dipolar part is summed over the spin density of the run without spin–orbit coupling. It leaves out each atom's field on itself, taking an atom to be all the points that lie nearest to it. With touching spheres as the atoms, it would be −0.05 meV per magnetic atom, in place of −0.04.", "In its projected form, r²SCAN sees the spin density only along the direction that is being tested, so a tilt of the spins away from that direction has no exchange field. Symmetry lets the spins cant when they lie along some of these directions. The projected form leaves out the energy of that canting, which can exceed the whole anisotropy, and reverse its sign. Second variation in the multicollinear form, which includes canting but can also give an ion a false anisotropy, above all one of spin ½, would make the whole energy along a less that along c −0.46 meV per magnetic atom, in place of −0.47.", "The finest k-mesh has 400 points, with a smearing of 0.05 eV. The directions are compared by their free energies at that smearing. The PAW data and the cutoff, of 627 eV, are the defaults of the DFT code.", "The remaining notes are on the crystal's structure and ground state.", "The magnetic order is undecided, since the lowest states are too close to rank with confidence.", "The gap depends on the order: in r²SCAN+U and on the same k-points, another state, with opposed spins and no net moment, has a gap that is 0.12 eV wider."]}, "run_times": {"this_property": ["r²SCAN single point (18 atoms, 50 k-points, spin-polarised): 26 s on 4 vCPUs (Intel Xeon).", "NumPy and SciPy, dipolar sum over the spin density: 27 s on 4 vCPUs (Intel Xeon).", "r²SCAN single point with force-theorem magnetic anisotropy, continued from the converged state, 3 runs (18 atoms, 50 k-points, spin-polarised): from 79 s to 5.3 min (400-point k-mesh for the non-self-consistent bands) on 4 vCPUs (Intel Xeon), summing to 10 min.", "Together these used 45 vCPU-minutes."]}}